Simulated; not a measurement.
{"material": "amorphous Si₀.₇Al₀.₃O₁.₅₉N₀.₁₈ on GaN", "family": "amorphous insulators on GaN and silicon carbide", "design": {"channel": "GaN", "host": "Si", "guest": "Al", "share": 0.3, "nitrogen": 0.1}, "what": "one periodic stack of amorphous Si₀.₇Al₀.₃O₁.₅₉N₀.₁₈ and GaN(0001), with two interfaces", "formula": "Al14Ga120H18N130O79Si32", "method": "Quenched from the melt with the learned potential PET-MAD, and partly relaxed in r²SCAN with the channel's inner planes held. The barriers use this stack's line-up, HSE06 edges for the channel, and dielectric-dependent PBE0 edges for the vibrating glass. The channel is two mirrored halves, whose backs are capped with hydrogen and face each other across a gap.", "check_against_measurements": {"summary": "Barriers for holes were compared with 18 photoemission values from three groups, mostly of simple oxides on GaN. A change of insulator within one group's values was 0.63 eV off, against 1.03 eV for predicting no change, but among the metal oxides alone it was hardly better than predicting no change. Barriers for electrons failed the same check (1.6 eV off, no better than no change), and oxynitrides, the interface's own dipole and the other properties are unchecked.", "properties": {"barrier for holes": {"bar": "missed, with an error in a change of 0.63 eV, where 0.5 was allowed and predicting no change gives 1.03", "least_change_taken_as_resolved": "0.65 eV"}}, "failed": {"barrier for electrons": "an error in a change of 1.63 eV, against a bar of 0.50 and 1.60 for predicting no change"}}, "known_limit": "Against 12 measured cases on GaN and SiC, ten of this method's conduction edges were within about 0.8 eV, as often high as low. MgO's was about 3 eV too low, and that of an oxide of Al and Ti 1.5 eV too high. So a change in the barrier for electrons between insulators was no better than predicting none.", "caveats": ["By our own rule, a cell is partly crystallised if its cations' strongest Bragg peak is over half a perfect crystal's. Glassy ones have 0.15 to 0.4 of it, and some lie between.", "The hybrid's gaps of these glasses can miss those of real films by about 2 eV either way. Silica's is 9.9 eV against a measured 8.9 (Afanas'ev and Stesmans, 2000), and MgO's barriers on GaN are 2.3 eV for holes and 0.1 for electrons, against a measured 1.2 and 2.8 (Supardan and colleagues, 2019)."], "against_photoemission": "This very pair wasn't compared. In the check's SiO₂ on GaN, the barrier for holes is within 0.1 eV of the median of 2 series of measurements (whose values span 1.2 eV). Nitrogen moves the valence edge, and this design may miss by another amount.", "quench_ps": 13.8, "partly_crystallised": false, "strongest_bragg_peak_of_the_cations": 0.246, "barriers_ev": {"electrons": 3.907, "holes": 1.028}, "r2scan_gap_at_one_k_point_ev": 0.415, "largest_force_left_ev_angstrom": 0.26, "structure_from_learned_potential": {"lattice_angstrom": [[9.567, 5.524, 0.0], [-9.567, 5.524, 0.0], [0.0, 0.0, 47.325]], "sites_fractional": [["Ga", 0.0025, 0.498, 0.5916], ["Ga", 0.1688, 0.8367, 0.5927], ["Ga", 0.0013, 0.0067, 0.593], ["Ga", 0.1702, 0.3353, 0.5936], ["Ga", 0.3342, 0.6682, 0.594], ["Ga", 0.335, 0.1719, 0.5942], ["Ga", 0.5043, 0.4998, 0.5948], ["Ga", 0.6637, 0.8247, 0.5925], ["Ga", 0.4984, 1.0, 0.5891], ["Ga", 0.6716, 0.3339, 0.5906], ["Ga", 0.8338, 0.6594, 0.5928], ["Ga", 0.8326, 0.1602, 0.5908], ["N", 0.1684, 0.6676, 0.5795], ["N", 0.3341, 0.0064, 0.5786], ["N", 0.1704, 0.1701, 0.5792], ["N", 0.3416, 0.505, 0.5804], ["N", 0.5007, 0.8331, 0.5791], ["N", 0.5046, 0.3359, 0.5802], ["N", 0.6682, 0.6604, 0.5792], ["N", 0.8287, 0.9922, 0.5787], ["N", 0.6678, 0.1653, 0.5786], ["N", 0.8365, 0.4972, 0.5772], ["N", 0.9991, 0.8348, 0.5815], ["N", 0.0002, 0.3284, 0.5794], ["Ga", 0.1673, 0.6669, 0.5381], ["Ga", 0.3328, 0.0015, 0.5376], ["Ga", 0.1675, 0.1675, 0.5382], ["Ga", 0.3352, 0.5012, 0.5386], ["Ga", 0.5, 0.8324, 0.5378], ["Ga", 0.5001, 0.334, 0.5383], ["Ga", 0.6665, 0.665, 0.5381], ["Ga", 0.8325, 0.9983, 0.5377], ["Ga", 0.6672, 0.1668, 0.5371], ["Ga", 0.8339, 0.5, 0.537], ["Ga", 0.9996, 0.8335, 0.5387], ["Ga", 0.0005, 0.3329, 0.5379], ["N", 0.0, 0.5, 0.5245], ["N", 0.1667, 0.8333, 0.5245], ["N", 0.0, 0.0, 0.5245], ["N", 0.1667, 0.3333, 0.5245], ["N", 0.3333, 0.6667, 0.5245], ["N", 0.3333, 0.1667, 0.5245], ["N", 0.5, 0.5, 0.5245], ["N", 0.6667, 0.8333, 0.5245], ["N", 0.5, 0.0, 0.5245], ["N", 0.6667, 0.3333, 0.5245], ["N", 0.8333, 0.6667, 0.5245], ["N", 0.8333, 0.1667, 0.5245], ["Ga", 0.0, 0.5, 0.4831], ["Ga", 0.1667, 0.8333, 0.4831], ["Ga", 0.0, 0.0, 0.4831], ["Ga", 0.1667, 0.3333, 0.4831], ["Ga", 0.3333, 0.6667, 0.4831], ["Ga", 0.3333, 0.1667, 0.4831], ["Ga", 0.5, 0.5, 0.4831], ["Ga", 0.6667, 0.8333, 0.4831], ["Ga", 0.5, 0.0, 0.4831], ["Ga", 0.6667, 0.3333, 0.4831], ["Ga", 0.8333, 0.6667, 0.4831], ["Ga", 0.8333, 0.1667, 0.4831], ["N", 0.1667, 0.6667, 0.4696], ["N", 0.3333, 1.0, 0.4696], ["N", 0.1667, 0.1667, 0.4696], ["N", 0.3333, 0.5, 0.4696], ["N", 0.5, 0.8333, 0.4696], ["N", 0.5, 0.3333, 0.4696], ["N", 0.6667, 0.6667, 0.4696], ["N", 0.8333, 1.0, 0.4696], ["N", 0.6667, 0.1667, 0.4696], ["N", 0.8333, 0.5, 0.4696], ["N", 0.0, 0.8333, 0.4696], ["N", 1.0, 0.3333, 0.4696], ["Ga", 0.1667, 0.6667, 0.4282], ["Ga", 0.3333, 1.0, 0.4282], ["Ga", 0.1667, 0.1667, 0.4282], ["Ga", 0.3333, 0.5, 0.4282], ["Ga", 0.5, 0.8333, 0.4282], ["Ga", 0.5, 0.3333, 0.4282], ["Ga", 0.6667, 0.6667, 0.4282], ["Ga", 0.8333, 1.0, 0.4282], ["Ga", 0.6667, 0.1667, 0.4282], ["Ga", 0.8333, 0.5, 0.4282], ["Ga", 0.0, 0.8333, 0.4282], ["Ga", 1.0, 0.3333, 0.4282], ["N", 0.0, 0.5, 0.4147], ["N", 0.1667, 0.8333, 0.4147], ["N", 0.0, 0.0, 0.4147], ["N", 0.1667, 0.3333, 0.4147], ["N", 0.3333, 0.6667, 0.4147], ["N", 0.3333, 0.1667, 0.4147], ["N", 0.5, 0.5, 0.4147], ["N", 0.6667, 0.8333, 0.4147], ["N", 0.5, 0.0, 0.4147], ["N", 0.6667, 0.3333, 0.4147], ["N", 0.8333, 0.6667, 0.4147], ["N", 0.8333, 0.1667, 0.4147], ["Ga", 0.0, 0.5, 0.3734], ["Ga", 0.1667, 0.8333, 0.3734], ["Ga", 0.0, 0.0, 0.3734], ["Ga", 0.1667, 0.3333, 0.3734], ["Ga", 0.3333, 0.6667, 0.3734], ["Ga", 0.3333, 0.1667, 0.3734], ["Ga", 0.5, 0.5, 0.3734], ["Ga", 0.6667, 0.8333, 0.3734], ["Ga", 0.5, 0.0, 0.3734], ["Ga", 0.6667, 0.3333, 0.3734], ["Ga", 0.8333, 0.6667, 0.3734], ["Ga", 0.8333, 0.1667, 0.3734], ["N", 0.1667, 0.6667, 0.3598], ["N", 0.3333, 1.0, 0.3598], ["N", 0.1667, 0.1667, 0.3598], ["N", 0.3333, 0.5, 0.3598], ["N", 0.5, 0.8333, 0.3598], ["N", 0.5, 0.3333, 0.3598], ["N", 0.6667, 0.6667, 0.3598], ["N", 0.8333, 1.0, 0.3598], ["N", 0.6667, 0.1667, 0.3598], ["N", 0.8333, 0.5, 0.3598], ["N", 0.0, 0.8333, 0.3598], ["N", 1.0, 0.3333, 0.3598], ["H", 0.3333, 1.0, 0.3383], ["H", 0.1667, 0.1667, 0.3383], ["H", 0.3333, 0.5, 0.3383], ["H", 0.5, 0.8333, 0.3383], ["H", 0.6667, 0.6667, 0.3383], ["H", 0.6667, 0.1667, 0.3383], ["H", 0.8333, 0.5, 0.3383], ["H", 0.0, 0.8333, 0.3383], ["H", 1.0, 0.3333, 0.3383], ["Ga", 0.9987, 0.5091, 0.0003], ["Ga", 0.1715, 0.8432, 0.0041], ["Ga", 0.0051, 0.0178, 0.9975], ["Ga", 0.1738, 0.349, 0.999], ["Ga", 0.3363, 0.6763, 0.0018], ["Ga", 0.3408, 0.1826, 0.9995], ["Ga", 0.5001, 0.5099, 0.0016], ["Ga", 0.6716, 0.8417, 0.0017], ["Ga", 0.4963, 0.9997, 0.9998], ["Ga", 0.666, 0.3369, 0.0028], ["Ga", 0.8288, 0.6694, 0.0025], ["Ga", 0.8421, 0.1787, 0.9981], ["N", 0.1662, 0.6756, 0.0141], ["N", 0.3346, 0.0115, 0.0141], ["N", 0.1712, 0.1789, 0.0129], ["N", 0.3356, 0.507, 0.0149], ["N", 0.5045, 0.8399, 0.0145], ["N", 0.5041, 0.3448, 0.0144], ["N", 0.6667, 0.6724, 0.0155], ["N", 0.8395, 0.0108, 0.0131], ["N", 0.6672, 0.1681, 0.0118], ["N", 0.8306, 0.5042, 0.0155], ["N", 0.0005, 0.8429, 0.0102], ["N", 0.0071, 0.3473, 0.0133], ["Ga", 0.1663, 0.6665, 0.0556], ["Ga", 0.3347, 0.0025, 0.0555], ["Ga", 0.1674, 0.1687, 0.0543], ["Ga", 0.333, 0.4997, 0.0555], ["Ga", 0.5008, 0.8339, 0.0553], ["Ga", 0.5002, 0.3348, 0.0555], ["Ga", 0.6658, 0.6668, 0.056], ["Ga", 0.8348, 0.002, 0.0545], ["Ga", 0.6673, 0.166, 0.0544], ["Ga", 0.8332, 0.5001, 0.056], ["Ga", 0.9996, 0.8353, 0.0549], ["Ga", 0.0014, 0.3349, 0.0545], ["N", 0.0, 0.5, 0.0684], ["N", 0.1667, 0.8333, 0.0684], ["N", 0.0, 0.0, 0.0684], ["N", 0.1667, 0.3333, 0.0684], ["N", 0.3333, 0.6667, 0.0684], ["N", 0.3333, 0.1667, 0.0684], ["N", 0.5, 0.5, 0.0684], ["N", 0.6667, 0.8333, 0.0684], ["N", 0.5, 0.0, 0.0684], ["N", 0.6667, 0.3333, 0.0684], ["N", 0.8333, 0.6667, 0.0684], ["N", 0.8333, 0.1667, 0.0684], ["Ga", 0.0, 0.5, 0.1098], ["Ga", 0.1667, 0.8333, 0.1098], ["Ga", 0.0, 0.0, 0.1098], ["Ga", 0.1667, 0.3333, 0.1098], ["Ga", 0.3333, 0.6667, 0.1098], ["Ga", 0.3333, 0.1667, 0.1098], ["Ga", 0.5, 0.5, 0.1098], ["Ga", 0.6667, 0.8333, 0.1098], ["Ga", 0.5, 0.0, 0.1098], ["Ga", 0.6667, 0.3333, 0.1098], ["Ga", 0.8333, 0.6667, 0.1098], ["Ga", 0.8333, 0.1667, 0.1098], ["N", 0.1667, 0.6667, 0.1233], ["N", 0.3333, 1.0, 0.1233], ["N", 0.1667, 0.1667, 0.1233], ["N", 0.3333, 0.5, 0.1233], ["N", 0.5, 0.8333, 0.1233], ["N", 0.5, 0.3333, 0.1233], ["N", 0.6667, 0.6667, 0.1233], ["N", 0.8333, 1.0, 0.1233], ["N", 0.6667, 0.1667, 0.1233], ["N", 0.8333, 0.5, 0.1233], ["N", 0.0, 0.8333, 0.1233], ["N", 1.0, 0.3333, 0.1233], ["Ga", 0.1667, 0.6667, 0.1646], ["Ga", 0.3333, 1.0, 0.1646], ["Ga", 0.1667, 0.1667, 0.1646], ["Ga", 0.3333, 0.5, 0.1646], ["Ga", 0.5, 0.8333, 0.1646], ["Ga", 0.5, 0.3333, 0.1646], ["Ga", 0.6667, 0.6667, 0.1646], ["Ga", 0.8333, 1.0, 0.1646], ["Ga", 0.6667, 0.1667, 0.1646], ["Ga", 0.8333, 0.5, 0.1646], ["Ga", 0.0, 0.8333, 0.1646], ["Ga", 1.0, 0.3333, 0.1646], ["N", 0.0, 0.5, 0.1782], ["N", 0.1667, 0.8333, 0.1782], ["N", 0.0, 0.0, 0.1782], ["N", 0.1667, 0.3333, 0.1782], ["N", 0.3333, 0.6667, 0.1782], ["N", 0.3333, 0.1667, 0.1782], ["N", 0.5, 0.5, 0.1782], ["N", 0.6667, 0.8333, 0.1782], ["N", 0.5, 0.0, 0.1782], ["N", 0.6667, 0.3333, 0.1782], ["N", 0.8333, 0.6667, 0.1782], ["N", 0.8333, 0.1667, 0.1782], ["Ga", 0.0, 0.5, 0.2195], ["Ga", 0.1667, 0.8333, 0.2195], ["Ga", 0.0, 0.0, 0.2195], ["Ga", 0.1667, 0.3333, 0.2195], ["Ga", 0.3333, 0.6667, 0.2195], ["Ga", 0.3333, 0.1667, 0.2195], ["Ga", 0.5, 0.5, 0.2195], ["Ga", 0.6667, 0.8333, 0.2195], ["Ga", 0.5, 0.0, 0.2195], ["Ga", 0.6667, 0.3333, 0.2195], ["Ga", 0.8333, 0.6667, 0.2195], ["Ga", 0.8333, 0.1667, 0.2195], ["N", 0.1667, 0.6667, 0.233], ["N", 0.3333, 1.0, 0.233], ["N", 0.1667, 0.1667, 0.233], ["N", 0.3333, 0.5, 0.233], ["N", 0.5, 0.8333, 0.233], ["N", 0.5, 0.3333, 0.233], ["N", 0.6667, 0.6667, 0.233], ["N", 0.8333, 1.0, 0.233], ["N", 0.6667, 0.1667, 0.233], ["N", 0.8333, 0.5, 0.233], ["N", 0.0, 0.8333, 0.233], ["N", 1.0, 0.3333, 0.233], ["H", 0.3333, 1.0, 0.2546], ["H", 0.1667, 0.1667, 0.2546], ["H", 0.3333, 0.5, 0.2546], ["H", 0.5, 0.8333, 0.2546], ["H", 0.6667, 0.6667, 0.2546], ["H", 0.6667, 0.1667, 0.2546], ["H", 0.8333, 0.5, 0.2546], ["H", 0.0, 0.8333, 0.2546], ["H", 1.0, 0.3333, 0.2546], ["O", 0.1985, 0.4063, 0.629], ["N", 0.3667, 0.2124, 0.9605], ["Si", 0.3938, 0.732, 0.8944], ["Si", 0.2835, 0.7185, 0.8336], ["O", 0.3908, 0.0413, 0.7879], ["O", 0.4825, 0.6554, 0.6759], ["O", 0.2138, 0.875, 0.6301], ["O", 0.7198, 0.2999, 0.7199], ["Si", 0.4185, 0.1817, 0.8048], ["O", 0.2866, 0.6932, 0.8673], ["O", 0.3898, 0.286, 0.7848], ["Si", 0.8359, 0.9075, 0.842], ["O", 0.949, 0.5317, 0.9647], ["O", 0.0034, 0.0794, 0.6279], ["O", 0.6991, 0.3181, 0.6312], ["O", 0.8349, 0.7409, 0.7697], ["O", 0.4514, 0.2341, 0.8715], ["N", 0.9376, 0.8739, 0.7165], ["O", 0.4595, 0.8124, 0.7218], ["O", 0.5748, 0.8747, 0.7724], ["Al", 0.5458, 0.8432, 0.8074], ["O", 0.297, 0.6348, 0.9655], ["Si", 0.0979, 0.9155, 0.7034], ["O", 0.6619, 0.3503, 0.9616], ["Al", 0.1725, 0.8438, 0.8975], ["O", 0.8487, 0.4771, 0.7729], ["O", 0.3507, 0.8417, 0.6757], ["Si", 0.8736, 0.8518, 0.6821], ["O", 0.6995, 0.8217, 0.9647], ["O", 0.5098, 0.4914, 0.6405], ["O", 0.9306, 0.0408, 0.8626], ["O", 0.7652, 0.6204, 0.9632], ["Si", 0.8364, 0.478, 0.6419], ["Si", 0.0111, 0.4092, 0.8505], ["O", 0.0772, 0.3082, 0.8535], ["O", 0.0548, 0.0805, 0.9587], ["O", 0.6558, 0.1239, 0.8583], ["O", 0.4574, 0.8892, 0.8347], ["N", 0.1086, 0.891, 0.7769], ["O", 0.1156, 0.5548, 0.8313], ["O", 0.2967, 0.134, 0.8282], ["O", 0.9775, 0.4858, 0.7238], ["O", 0.7784, 0.77, 0.8609], ["N", 0.4662, 0.0727, 0.7229], ["Si", 0.8456, 0.8575, 0.7457], ["Si", 0.6985, 0.2751, 0.8425], ["N", 0.258, 0.3233, 0.677], ["O", 0.3473, 0.2226, 0.6314], ["Al", 0.41, 0.1907, 0.7116], ["O", 0.4203, 0.9255, 0.9657], ["O", 0.8903, 0.2089, 0.9617], ["Al", 0.3455, 0.8807, 0.726], ["O", 0.9124, 0.2776, 0.7608], ["Si", 0.2066, 0.2425, 0.7091], ["Si", 0.9571, 0.4361, 0.7564], ["Si", 0.6562, 0.6782, 0.9487], ["O", 0.2149, 0.0921, 0.706], ["Al", 0.7539, 0.5581, 0.7583], ["Si", 0.3751, 0.9585, 0.9356], ["O", 0.4783, 0.2916, 0.6811], ["Si", 0.9674, 0.8078, 0.7966], ["O", 0.3499, 0.3071, 0.7311], ["Al", 0.9626, 0.5296, 0.8077], ["O", 0.0296, 0.8829, 0.6711], ["O", 0.4924, 0.0114, 0.6304], ["O", 0.658, 0.1207, 0.6797], ["O", 0.9789, 0.44, 0.8816], ["Si", 0.5607, 0.3891, 0.882], ["Si", 0.5113, 0.2586, 0.9407], ["Si", 0.633, 0.1342, 0.7126], ["Si", 0.4137, 0.4071, 0.7621], ["O", 0.3456, 0.7268, 0.6319], ["O", 0.1854, 0.5249, 0.6767], ["Al", 0.0288, 0.2229, 0.9431], ["N", 0.8655, 0.3642, 0.8295], ["O", 0.2204, 0.7992, 0.8157], ["Si", 0.2944, 0.1217, 0.862], ["Al", 0.6539, 0.1479, 0.645], ["O", 0.253, 0.9694, 0.8721], ["Al", 0.9092, 0.1444, 0.7425], ["O", 0.8033, 0.5939, 0.6294], ["O", 0.5767, 0.2533, 0.8191], ["O", 0.6828, 0.6896, 0.9167], ["O", 0.4929, 0.554, 0.9611], ["O", 0.9292, 0.904, 0.816], ["O", 0.3686, 0.676, 0.8085], ["Si", 0.3449, 0.8714, 0.6426], ["Si", 0.6014, 0.9526, 0.8553], ["O", 0.7884, 0.5628, 0.7226], ["Si", 0.3967, 0.3299, 0.6573], ["O", 0.3337, 0.4962, 0.7646], ["N", 0.365, 0.5925, 0.913], ["Si", 0.9084, 0.1036, 0.65], ["O", 0.5028, 0.1178, 0.9279], ["O", 0.0642, 0.2155, 0.722], ["N", 0.5611, 0.8307, 0.8822], ["O", 0.6349, 0.7685, 0.6293], ["O", 0.7084, 0.3961, 0.8682], ["O", 0.537, 0.3706, 0.9166], ["Si", 0.3315, 0.5392, 0.9454], ["Al", 0.2028, 0.0837, 0.9445], ["Si", 0.1522, 0.3817, 0.6616], ["O", 0.7099, 0.0514, 0.7293], ["O", 0.1797, 0.8439, 0.7149], ["O", 0.7862, 0.1155, 0.6306], ["O", 0.9291, 0.665, 0.813], ["N", 0.6979, 0.9237, 0.8304], ["O", 0.7384, 0.7057, 0.6733], ["Al", 0.2799, 0.6182, 0.7749], ["O", 0.3447, 0.8394, 0.9109], ["Al", 0.6325, 0.6999, 0.8822], ["O", 0.0297, 0.209, 0.9076], ["Si", 0.0548, 0.1836, 0.8751], ["O", 0.0189, 0.7063, 0.8886], ["Al", 0.8962, 0.5343, 0.8867], ["Si", 0.2487, 0.8849, 0.7859], ["Si", 0.597, 0.6605, 0.6549], ["O", 0.0921, 0.5317, 0.777], ["O", 0.8035, 0.4951, 0.9175], ["O", 0.9763, 0.4889, 0.6296], ["O", 0.1964, 0.1736, 0.8769], ["Si", 0.6016, 0.8769, 0.7393], ["O", 0.8444, 0.9788, 0.6731], ["O", 0.2947, 0.7943, 0.7627], ["Si", 0.8313, 0.4588, 0.7089], ["O", 0.2008, 0.3736, 0.957], ["O", 0.6882, 0.7981, 0.7328], ["O", 0.8916, 0.003, 0.7608], ["Al", 0.3413, 0.6764, 0.671], ["O", 0.8382, 0.4681, 0.6754], ["O", 0.5789, 0.5002, 0.7607], ["N", 0.2094, 0.9361, 0.9332], ["O", 0.5508, 0.52, 0.8723], ["Si", 0.8073, 0.5015, 0.9499], ["O", 0.9903, 0.2547, 0.6654]]}, "structure_after_r2scan": {"lattice_angstrom": [[9.567, 5.524, 0.0], [-9.567, 5.524, 0.0], [0.0, 0.0, 47.325]], "sites_fractional": [["Ga", 0.001, 0.4946, 0.5922], ["Ga", 0.1678, 0.8332, 0.5927], ["Ga", 0.0, 0.0028, 0.5931], ["Ga", 0.1684, 0.3312, 0.5942], ["Ga", 0.333, 0.6643, 0.5941], ["Ga", 0.3338, 0.1684, 0.5947], ["Ga", 0.5031, 0.4967, 0.5955], ["Ga", 0.6621, 0.8202, 0.5926], ["Ga", 0.4971, 0.9967, 0.5894], ["Ga", 0.6704, 0.3303, 0.5913], ["Ga", 0.8317, 0.6547, 0.593], ["Ga", 0.8313, 0.1564, 0.5914], ["N", 0.1669, 0.664, 0.5795], ["N", 0.3334, 0.0037, 0.5786], ["N", 0.1695, 0.1669, 0.5793], ["N", 0.3397, 0.501, 0.5806], ["N", 0.4997, 0.83, 0.5791], ["N", 0.5037, 0.3329, 0.5805], ["N", 0.6672, 0.6566, 0.579], ["N", 0.8272, 0.9889, 0.5788], ["N", 0.6669, 0.1621, 0.5787], ["N", 0.8352, 0.4931, 0.5773], ["N", 0.9977, 0.8309, 0.5815], ["N", 0.9989, 0.3251, 0.5797], ["Ga", 0.167, 0.6663, 0.5383], ["Ga", 0.3328, 0.0014, 0.5378], ["Ga", 0.1675, 0.1674, 0.5384], ["Ga", 0.335, 0.5006, 0.5389], ["Ga", 0.5, 0.8321, 0.5379], ["Ga", 0.5002, 0.3339, 0.5387], ["Ga", 0.6663, 0.6644, 0.5382], ["Ga", 0.8323, 0.9979, 0.5379], ["Ga", 0.6671, 0.1666, 0.5374], ["Ga", 0.8338, 0.4995, 0.5372], ["Ga", 0.9993, 0.833, 0.5389], ["Ga", 0.0004, 0.3325, 0.5383], ["N", 0.0, 0.5, 0.5245], ["N", 0.1667, 0.8333, 0.5245], ["N", 0.0, 0.0, 0.5245], ["N", 0.1667, 0.3333, 0.5245], ["N", 0.3333, 0.6667, 0.5245], ["N", 0.3333, 0.1667, 0.5245], ["N", 0.5, 0.5, 0.5245], ["N", 0.6667, 0.8333, 0.5245], ["N", 0.5, 0.0, 0.5245], ["N", 0.6667, 0.3333, 0.5245], ["N", 0.8333, 0.6667, 0.5245], ["N", 0.8333, 0.1667, 0.5245], ["Ga", 0.0, 0.5, 0.4831], ["Ga", 0.1667, 0.8333, 0.4831], ["Ga", 0.0, 0.0, 0.4831], ["Ga", 0.1667, 0.3333, 0.4831], ["Ga", 0.3333, 0.6667, 0.4831], ["Ga", 0.3333, 0.1667, 0.4831], ["Ga", 0.5, 0.5, 0.4831], ["Ga", 0.6667, 0.8333, 0.4831], ["Ga", 0.5, 0.0, 0.4831], ["Ga", 0.6667, 0.3333, 0.4831], ["Ga", 0.8333, 0.6667, 0.4831], ["Ga", 0.8333, 0.1667, 0.4831], ["N", 0.1667, 0.6667, 0.4696], ["N", 0.3333, 1.0, 0.4696], ["N", 0.1667, 0.1667, 0.4696], ["N", 0.3333, 0.5, 0.4696], ["N", 0.5, 0.8333, 0.4696], ["N", 0.5, 0.3333, 0.4696], ["N", 0.6667, 0.6667, 0.4696], ["N", 0.8333, 1.0, 0.4696], ["N", 0.6667, 0.1667, 0.4696], ["N", 0.8333, 0.5, 0.4696], ["N", 0.0, 0.8333, 0.4696], ["N", 1.0, 0.3333, 0.4696], ["Ga", 0.1667, 0.6667, 0.4282], ["Ga", 0.3333, 1.0, 0.4282], ["Ga", 0.1667, 0.1667, 0.4282], ["Ga", 0.3333, 0.5, 0.4282], ["Ga", 0.5, 0.8333, 0.4282], ["Ga", 0.5, 0.3333, 0.4282], ["Ga", 0.6667, 0.6667, 0.4282], ["Ga", 0.8333, 1.0, 0.4282], ["Ga", 0.6667, 0.1667, 0.4282], ["Ga", 0.8333, 0.5, 0.4282], ["Ga", 0.0, 0.8333, 0.4282], ["Ga", 1.0, 0.3333, 0.4282], ["N", 0.0, 0.5, 0.4147], ["N", 0.1667, 0.8333, 0.4147], ["N", 0.0, 0.0, 0.4147], ["N", 0.1667, 0.3333, 0.4147], ["N", 0.3333, 0.6667, 0.4147], ["N", 0.3333, 0.1667, 0.4147], ["N", 0.5, 0.5, 0.4147], ["N", 0.6667, 0.8333, 0.4147], ["N", 0.5, 0.0, 0.4147], ["N", 0.6667, 0.3333, 0.4147], ["N", 0.8333, 0.6667, 0.4147], ["N", 0.8333, 0.1667, 0.4147], ["Ga", 0.0, 0.5, 0.3734], ["Ga", 0.1667, 0.8333, 0.3734], ["Ga", 0.0, 0.0, 0.3734], ["Ga", 0.1667, 0.3333, 0.3734], ["Ga", 0.3333, 0.6667, 0.3734], ["Ga", 0.3333, 0.1667, 0.3734], ["Ga", 0.5, 0.5, 0.3734], ["Ga", 0.6667, 0.8333, 0.3734], ["Ga", 0.5, 0.0, 0.3734], ["Ga", 0.6667, 0.3333, 0.3734], ["Ga", 0.8333, 0.6667, 0.3734], ["Ga", 0.8333, 0.1667, 0.3734], ["N", 0.1667, 0.6667, 0.3598], ["N", 0.3333, 1.0, 0.3598], ["N", 0.1667, 0.1667, 0.3598], ["N", 0.3333, 0.5, 0.3598], ["N", 0.5, 0.8333, 0.3598], ["N", 0.5, 0.3333, 0.3598], ["N", 0.6667, 0.6667, 0.3598], ["N", 0.8333, 1.0, 0.3598], ["N", 0.6667, 0.1667, 0.3598], ["N", 0.8333, 0.5, 0.3598], ["N", 0.0, 0.8333, 0.3598], ["N", 1.0, 0.3333, 0.3598], ["H", 0.3333, 1.0, 0.3383], ["H", 0.1667, 0.1667, 0.3383], ["H", 0.3333, 0.5, 0.3383], ["H", 0.5, 0.8333, 0.3383], ["H", 0.6667, 0.6667, 0.3383], ["H", 0.6667, 0.1667, 0.3383], ["H", 0.8333, 0.5, 0.3383], ["H", 0.0, 0.8333, 0.3383], ["H", 1.0, 0.3333, 0.3383], ["Ga", 0.9975, 0.5071, 0.9999], ["Ga", 0.1723, 0.8422, 0.9934], ["Ga", 0.9999, 0.0101, 0.9976], ["Ga", 0.1697, 0.3434, 0.9986], ["Ga", 0.3322, 0.6714, 0.0014], ["Ga", 0.3382, 0.1776, 1.0], ["Ga", 0.497, 0.5061, 0.0016], ["Ga", 0.6681, 0.8364, 0.0014], ["Ga", 0.4984, 0.9953, 0.0013], ["Ga", 0.663, 0.3323, 0.0032], ["Ga", 0.827, 0.6661, 0.0021], ["Ga", 0.8404, 0.1744, 0.9981], ["N", 0.1642, 0.6771, 0.0122], ["N", 0.3327, 0.0045, 0.0126], ["N", 0.1671, 0.1737, 0.0127], ["N", 0.3319, 0.5022, 0.0147], ["N", 0.5015, 0.8321, 0.0153], ["N", 0.5013, 0.3412, 0.0144], ["N", 0.6644, 0.6678, 0.0155], ["N", 0.8358, 0.0054, 0.0131], ["N", 0.6678, 0.1662, 0.0125], ["N", 0.8282, 0.5008, 0.0153], ["N", 0.0006, 0.8384, 0.0092], ["N", 0.0048, 0.3444, 0.0132], ["Ga", 0.1659, 0.669, 0.0539], ["Ga", 0.332, 0.9995, 0.054], ["Ga", 0.1666, 0.1681, 0.0541], ["Ga", 0.3324, 0.4995, 0.0553], ["Ga", 0.5003, 0.8326, 0.0556], ["Ga", 0.4996, 0.3343, 0.0555], ["Ga", 0.666, 0.6666, 0.0558], ["Ga", 0.8343, 0.001, 0.0544], ["Ga", 0.6674, 0.1657, 0.0546], ["Ga", 0.8332, 0.5002, 0.0558], ["Ga", 0.0019, 0.8351, 0.0533], ["Ga", 0.0014, 0.3351, 0.0543], ["N", 0.0, 0.5, 0.0684], ["N", 0.1667, 0.8333, 0.0684], ["N", 0.0, 0.0, 0.0684], ["N", 0.1667, 0.3333, 0.0684], ["N", 0.3333, 0.6667, 0.0684], ["N", 0.3333, 0.1667, 0.0684], ["N", 0.5, 0.5, 0.0684], ["N", 0.6667, 0.8333, 0.0684], ["N", 0.5, 0.0, 0.0684], ["N", 0.6667, 0.3333, 0.0684], ["N", 0.8333, 0.6667, 0.0684], ["N", 0.8333, 0.1667, 0.0684], ["Ga", 0.0, 0.5, 0.1098], ["Ga", 0.1667, 0.8333, 0.1098], ["Ga", 0.0, 0.0, 0.1098], ["Ga", 0.1667, 0.3333, 0.1098], ["Ga", 0.3333, 0.6667, 0.1098], ["Ga", 0.3333, 0.1667, 0.1098], ["Ga", 0.5, 0.5, 0.1098], ["Ga", 0.6667, 0.8333, 0.1098], ["Ga", 0.5, 0.0, 0.1098], ["Ga", 0.6667, 0.3333, 0.1098], ["Ga", 0.8333, 0.6667, 0.1098], ["Ga", 0.8333, 0.1667, 0.1098], ["N", 0.1667, 0.6667, 0.1233], ["N", 0.3333, 1.0, 0.1233], ["N", 0.1667, 0.1667, 0.1233], ["N", 0.3333, 0.5, 0.1233], ["N", 0.5, 0.8333, 0.1233], ["N", 0.5, 0.3333, 0.1233], ["N", 0.6667, 0.6667, 0.1233], ["N", 0.8333, 1.0, 0.1233], ["N", 0.6667, 0.1667, 0.1233], ["N", 0.8333, 0.5, 0.1233], ["N", 0.0, 0.8333, 0.1233], ["N", 1.0, 0.3333, 0.1233], ["Ga", 0.1667, 0.6667, 0.1646], ["Ga", 0.3333, 1.0, 0.1646], ["Ga", 0.1667, 0.1667, 0.1646], ["Ga", 0.3333, 0.5, 0.1646], ["Ga", 0.5, 0.8333, 0.1646], ["Ga", 0.5, 0.3333, 0.1646], ["Ga", 0.6667, 0.6667, 0.1646], ["Ga", 0.8333, 1.0, 0.1646], ["Ga", 0.6667, 0.1667, 0.1646], ["Ga", 0.8333, 0.5, 0.1646], ["Ga", 0.0, 0.8333, 0.1646], ["Ga", 1.0, 0.3333, 0.1646], ["N", 0.0, 0.5, 0.1782], ["N", 0.1667, 0.8333, 0.1782], ["N", 0.0, 0.0, 0.1782], ["N", 0.1667, 0.3333, 0.1782], ["N", 0.3333, 0.6667, 0.1782], ["N", 0.3333, 0.1667, 0.1782], ["N", 0.5, 0.5, 0.1782], ["N", 0.6667, 0.8333, 0.1782], ["N", 0.5, 0.0, 0.1782], ["N", 0.6667, 0.3333, 0.1782], ["N", 0.8333, 0.6667, 0.1782], ["N", 0.8333, 0.1667, 0.1782], ["Ga", 0.0, 0.5, 0.2195], ["Ga", 0.1667, 0.8333, 0.2195], ["Ga", 0.0, 0.0, 0.2195], ["Ga", 0.1667, 0.3333, 0.2195], ["Ga", 0.3333, 0.6667, 0.2195], ["Ga", 0.3333, 0.1667, 0.2195], ["Ga", 0.5, 0.5, 0.2195], ["Ga", 0.6667, 0.8333, 0.2195], ["Ga", 0.5, 0.0, 0.2195], ["Ga", 0.6667, 0.3333, 0.2195], ["Ga", 0.8333, 0.6667, 0.2195], ["Ga", 0.8333, 0.1667, 0.2195], ["N", 0.1667, 0.6667, 0.233], ["N", 0.3333, 1.0, 0.233], ["N", 0.1667, 0.1667, 0.233], ["N", 0.3333, 0.5, 0.233], ["N", 0.5, 0.8333, 0.233], ["N", 0.5, 0.3333, 0.233], ["N", 0.6667, 0.6667, 0.233], ["N", 0.8333, 1.0, 0.233], ["N", 0.6667, 0.1667, 0.233], ["N", 0.8333, 0.5, 0.233], ["N", 0.0, 0.8333, 0.233], ["N", 1.0, 0.3333, 0.233], ["H", 0.3333, 1.0, 0.2546], ["H", 0.1667, 0.1667, 0.2546], ["H", 0.3333, 0.5, 0.2546], ["H", 0.5, 0.8333, 0.2546], ["H", 0.6667, 0.6667, 0.2546], ["H", 0.6667, 0.1667, 0.2546], ["H", 0.8333, 0.5, 0.2546], ["H", 0.0, 0.8333, 0.2546], ["H", 1.0, 0.3333, 0.2546], ["O", 0.1976, 0.3957, 0.6299], ["N", 0.3566, 0.2024, 0.9605], ["Si", 0.3835, 0.7185, 0.895], ["Si", 0.2698, 0.7069, 0.8347], ["O", 0.3769, 0.0243, 0.7882], ["O", 0.4802, 0.6495, 0.6761], ["O", 0.2129, 0.8678, 0.6298], ["O", 0.7115, 0.2831, 0.7196], ["Si", 0.4, 0.1555, 0.8077], ["O", 0.2723, 0.6894, 0.8689], ["O", 0.3625, 0.261, 0.7897], ["Si", 0.8244, 0.8951, 0.8418], ["O", 0.9385, 0.5161, 0.9641], ["O", 0.001, 0.0722, 0.628], ["O", 0.6971, 0.3094, 0.6315], ["O", 0.8196, 0.7221, 0.7698], ["O", 0.4413, 0.2233, 0.8725], ["N", 0.9296, 0.8571, 0.7165], ["O", 0.4475, 0.7952, 0.7222], ["O", 0.5622, 0.8499, 0.7728], ["Al", 0.532, 0.8273, 0.808], ["O", 0.2908, 0.6268, 0.9651], ["Si", 0.0914, 0.9005, 0.704], ["O", 0.6511, 0.3346, 0.9619], ["Al", 0.1644, 0.8193, 0.9051], ["O", 0.8357, 0.4601, 0.7735], ["O", 0.3487, 0.8349, 0.6754], ["Si", 0.8696, 0.8404, 0.6822], ["O", 0.693, 0.8105, 0.9645], ["O", 0.5047, 0.4798, 0.6416], ["O", 0.9206, 0.0303, 0.862], ["O", 0.7541, 0.606, 0.9634], ["Si", 0.8322, 0.4703, 0.6426], ["Si", 0.9967, 0.3989, 0.8509], ["O", 0.0625, 0.2985, 0.8531], ["O", 0.0497, 0.0621, 0.9579], ["O", 0.6446, 0.1107, 0.8592], ["O", 0.4454, 0.8761, 0.8354], ["N", 0.0935, 0.871, 0.7766], ["O", 0.1026, 0.5446, 0.8323], ["O", 0.2836, 0.0836, 0.8328], ["O", 0.9656, 0.4764, 0.7245], ["O", 0.7699, 0.7597, 0.8614], ["N", 0.4585, 0.0569, 0.7239], ["Si", 0.8353, 0.8399, 0.7457], ["Si", 0.6859, 0.2618, 0.8434], ["N", 0.2541, 0.3114, 0.6784], ["O", 0.3451, 0.2133, 0.6321], ["Al", 0.4029, 0.1757, 0.7131], ["O", 0.4668, 0.9248, 0.9655], ["O", 0.8901, 0.1948, 0.962], ["Al", 0.3361, 0.8655, 0.7282], ["O", 0.9018, 0.2632, 0.7601], ["Si", 0.1992, 0.2267, 0.7104], ["Si", 0.9453, 0.4218, 0.7569], ["Si", 0.6477, 0.6665, 0.9487], ["O", 0.2079, 0.0772, 0.7063], ["Al", 0.7367, 0.538, 0.7595], ["Si", 0.3819, 0.9404, 0.9403], ["O", 0.472, 0.2764, 0.6823], ["Si", 0.9537, 0.7916, 0.7966], ["O", 0.3381, 0.2861, 0.7336], ["Al", 0.948, 0.515, 0.8081], ["O", 0.0254, 0.8709, 0.6713], ["O", 0.491, 0.0046, 0.6303], ["O", 0.6505, 0.1035, 0.6803], ["O", 0.9685, 0.4316, 0.8822], ["Si", 0.5506, 0.3789, 0.8824], ["Si", 0.5, 0.2468, 0.9409], ["Si", 0.624, 0.1166, 0.7132], ["Si", 0.3953, 0.3813, 0.7657], ["O", 0.3435, 0.7189, 0.6319], ["O", 0.1837, 0.5161, 0.6773], ["Al", 0.0257, 0.2072, 0.9426], ["N", 0.8516, 0.3517, 0.8301], ["O", 0.2076, 0.7885, 0.8171], ["Si", 0.2815, 0.1076, 0.8664], ["Al", 0.6511, 0.1389, 0.6459], ["O", 0.2338, 0.9769, 0.8876], ["Al", 0.9, 0.1282, 0.743], ["O", 0.7974, 0.5835, 0.6291], ["O", 0.5613, 0.236, 0.8205], ["O", 0.6751, 0.6773, 0.9167], ["O", 0.4848, 0.5441, 0.9611], ["O", 0.9157, 0.889, 0.8157], ["O", 0.3547, 0.6611, 0.8101], ["Si", 0.3432, 0.8632, 0.6426], ["Si", 0.5908, 0.9398, 0.8556], ["O", 0.7647, 0.5399, 0.7236], ["Si", 0.3922, 0.3175, 0.6587], ["O", 0.3187, 0.4748, 0.7668], ["N", 0.3553, 0.5784, 0.9128], ["Si", 0.9064, 0.0953, 0.6504], ["O", 0.4804, 0.1003, 0.9284], ["O", 0.0548, 0.1995, 0.7223], ["N", 0.5493, 0.8172, 0.8826], ["O", 0.6265, 0.7527, 0.6287], ["O", 0.6971, 0.3848, 0.8688], ["O", 0.5259, 0.3586, 0.9171], ["Si", 0.3227, 0.5277, 0.9453], ["Al", 0.1978, 0.0564, 0.9476], ["Si", 0.1514, 0.3721, 0.6627], ["O", 0.6991, 0.0328, 0.7299], ["O", 0.1736, 0.8278, 0.7149], ["O", 0.7844, 0.1086, 0.631], ["O", 0.9151, 0.6499, 0.8135], ["N", 0.6851, 0.9098, 0.8306], ["O", 0.7353, 0.6954, 0.6727], ["Al", 0.2667, 0.5993, 0.7766], ["O", 0.3331, 0.8241, 0.9142], ["Al", 0.6236, 0.6887, 0.8824], ["O", 0.0173, 0.1961, 0.9071], ["Si", 0.0427, 0.1747, 0.8744], ["O", 0.0087, 0.6945, 0.8943], ["Al", 0.8854, 0.5238, 0.8881], ["Si", 0.2334, 0.8681, 0.7865], ["Si", 0.5919, 0.6497, 0.6552], ["O", 0.0791, 0.5157, 0.7779], ["O", 0.7869, 0.4768, 0.918], ["O", 0.9728, 0.4832, 0.63], ["O", 0.19, 0.1776, 0.8746], ["Si", 0.5907, 0.8578, 0.7397], ["O", 0.8407, 0.9675, 0.6728], ["O", 0.2832, 0.7768, 0.7642], ["Si", 0.8178, 0.4442, 0.7097], ["O", 0.1941, 0.3631, 0.957], ["O", 0.6785, 0.7813, 0.7322], ["O", 0.8812, 0.9854, 0.7607], ["Al", 0.3384, 0.6697, 0.6722], ["O", 0.8308, 0.4603, 0.6761], ["O", 0.561, 0.4692, 0.7644], ["N", 0.2071, 0.896, 0.9491], ["O", 0.539, 0.5087, 0.8725], ["Si", 0.7953, 0.4866, 0.9503], ["O", 0.9882, 0.2461, 0.6658]]}, "definitions": "The barrier for holes is the channel's valence edge less the insulator's, and that for electrons is the insulator's conduction edge less the channel's. By our own rule, the glass's valence edge passes over one filled level for every 20 anions, which in oxides usually puts it 0.2 to 0.7 eV under the highest, and with nitrogen can put it further. Its conduction edge passes over up to as many empty levels that are spread over fewer than ten atoms.", "run_times": ["r²SCAN and HSE06 on the channel's crystal (4 atoms): 11 s on 16 vCPUs (Intel Xeon).", "melt, quench and vibrations of the glass with PET-MAD, 6 runs (119 atoms): 1,341 to 2,160 s each on 4 vCPUs (AMD EPYC, Intel Xeon).", "r²SCAN relaxation of the glass in the DFT code, 6 runs (119 atoms): 107 to 405 s each on 16 vCPUs (AMD EPYC, Intel Xeon).", "levels of the glass in the DFT code, once with HSE06 and twice with dielectric-dependent PBE0, 6 runs (119 atoms): 224 to 442 s each on 16 vCPUs (AMD EPYC, Intel Xeon).", "melt and quench of the insulator on the channel with PET-MAD, 10 runs (303 atoms): 1,388 to 3,026 s each on 16 vCPUs (AMD EPYC).", "r²SCAN relaxation of the stack in the DFT code, 10 runs (393 atoms): 323 to 1,605 s each on 16 vCPUs (Intel Xeon)."]}